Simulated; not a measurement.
{"formula": "PrNi", "space_group": "Cmcm", "property": "relaxed structure and ground state", "method": {"name": "LDA", "program": "our DFT code", "in_general": "The crystal is relaxed with density functional theory in our DFT code, a plane-wave PAW code, using LDA, the local density approximation, with spin. DFT starts from a learned potential's guess (PET-MAD or PET-OMat) where that lies near the starting structure, and from the starting structure too where the guess goes far. A few collinear magnetic orders are tried wherever a moment survives, and the relaxation keeps the starting symmetry unless such an order lowers it. All this is at 0 K, for perfectly ordered crystals, without zero-point energy, spin–orbit coupling, a Hubbard U or long-range dispersion forces.", "caveats": ["Holding 4f in the core can leave false steps in formation energy against La and Lu, which keep it in the valence. We haven't measured them in LDA. A frozen 4f shell overstates the lanthanides' contraction. In our r²SCAN tests against measured cells, insulators' volumes were typically 2% too large with Pr or Nd and 1 to 2% too small with Dy to Tm, against 0.5% too large with Y, La or Lu.", "Its PAW files were made for PBE, and in tests two programs' LDA formation energies typically differed by 0.01 eV per atom, and by 0.02 in oxides.", "Our PAW files hold the 4f electrons of Pr in the core, as those of a trivalent ion, so its 4f moments and levels are left out unless a method treats that shell by name."]}, "notes": ["Pr is calculated as trivalent, with its 4f electrons held in the core, so their moment and levels are left out. Its PAW file is pslibrary's, regenerated by Quantum ESPRESSO 7.5's atomic code with an added f projector that was set by agreement with VASP.", "Holding 4f in the core can leave false steps in formation energy against La and Lu, which keep it in the valence. We haven't measured them in LDA. A frozen 4f shell overstates the lanthanides' contraction. In our r²SCAN tests against measured cells, insulators' volumes were typically 2% too large with Pr or Nd and 1 to 2% too small with Dy to Tm, against 0.5% too large with Y, La or Lu."], "values": {"volume_Å3_per_atom": 20.61, "density_g_per_cm3": 8.04, "formation_energy_eV_per_atom": -0.258, "band_gap_eV": 0.0, "magnetic_order_without_4f_moments": "none"}, "structure": {"cell": {"a": 3.776, "b": 10.383, "c": 4.204}, "sites": [["Pr", "4c", 0, 0.1383, 0.25], ["Ni", "4c", 0, 0.4302, 0.25]], "relaxed_in": "LDA", "starting_structure": "a measured one from the Crystallography Open Database", "before_relaxation": {"space_group": "Cmcm", "cell": {"a": 3.831, "b": 10.543, "c": 4.369}, "sites": [["Pr", "4c", 0, 0.1382, 0.25], ["Ni", "4c", 0, 0.4276, 0.25]]}}, "measured": ["Measured at an unlisted temperature: a = 3.831 Å, b = 10.543 Å and c = 4.369 Å (Physical Review B 68, 134452, 2003; COD 1534001). The relaxed volume is 6.6% smaller. In the measured cell, the relaxed fractional coordinates put every atom within 0.03 Å of its measured place."], "notes_on_the_results": {"notes": ["Relaxed PrNi: space group Cmcm, 4 atoms in the primitive cell, 20.61 Å³ per atom, 8.04 g/cm³", "Neighbours: Pr has 7 Ni (2 at 2.87, 4 at 2.91 and 1 at 3.03 Å) and 8 Pr (2 at 3.56, 4 at 3.66 and 2 at 3.78 Å). Ni has 2 Ni at 2.55 Å (111° apart) and 7 Pr (2 at 2.87, 4 at 2.91 and 1 at 3.03 Å).", "Formation energy: −0.258 eV per atom, from double hcp Pr (space group P6_3/mmc) and ferromagnetic fcc Ni (space group Fm-3m).", "Magnetism: no moments. No lower state came from starting with parallel or opposed spins. Pr's 4f moment is left out, since its 4f electrons are held in the core.", "Band gap (LDA): none, so it is a metal. The density of states at the Fermi level, averaged over about 0.1 eV, is 0.77 per eV per atom."]}, "run_times": {"this_calculation": ["Our DFT code, LDA single point, 11 runs: from 2 s (4 atoms, 420 k-points, light settings) to 13 s (8 atoms, 270 k-points, spin-polarised, light settings) on 4 vCPUs (AMD EPYC), summing to 77 s.", "Our DFT code, LDA relaxation (4 atoms, 480 k-points, 8 steps): 19 s on 4 vCPUs (AMD EPYC).", "Our DFT code, LDA relaxation (4 atoms, 2,560 k-points, 7 steps): 40 s on 16 vCPUs (Intel Xeon).", "Our DFT code, LDA single point with band energies (4 atoms, 576 k-points, bands at 447 k-points): 9 s on 4 vCPUs (AMD EPYC).", "Together these used 18 vCPU-minutes."]}}